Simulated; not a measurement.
{"formula": "Ag2CoF4", "space_group": "Pbca", "property": "electric field gradients and quadrupole couplings", "method": {"name": "r²SCAN+U (U = 2.3 eV on Co)", "program": "dft", "known_error": "In our tests on 74 crystals, none a known magnet or with a U, 83 quadrupole couplings lay typically 10% from the measured ones, but small ones can be far off, and in four salts with nearly degenerate d orbitals Fe's Mössbauer splittings were mostly 1.6 to 3 times too large."}, "notes": ["The gradients are for atoms at rest. Vzz is the tensor's principal value of largest size. A coupling is the size of eQVzz/h, for the isotope's tabulated quadrupole moment Q (Stone, IAEA, INDC(NDS)-0833, 2021). A site's number counts its element's sites in the structure's order.", "The gradients are those of the magnetic state, whose order, uneven filling of the orbitals or slight distortion can give a site a gradient or an asymmetry that the structure's symmetry forbids. Where it makes a site's atoms differ, the largest is given. An NQR line leaves out the hyperfine field of that order, which would split it.", "The remaining notes are on the crystal's structure and ground state.", "In our tests on five chlorides and bromides, the gap in r²SCAN with a U was up to 1.5 eV too narrow. We have tested no fluoride, whose gap may be several eV too narrow.", "r²SCAN+U can choose the wrong magnetic order, or give one to a crystal that really has none."], "caution": "The crystal's structure or ground state is in some doubt; see the notes after the results.", "structure": {"cell": {"a": 5.519, "b": 12.701, "c": 5.443}, "sites": [["Ag", "8c", 0.0253, 0.1607, 0.4951], ["Co", "4a", 0, 0, 0], ["F", "8c", 0.0122, 0.6598, 0.5378], ["F", "8c", 0.1805, 0.5153, 0.1787]], "relaxed_in": "r²SCAN+U (U = 2.3 eV on Co)", "starting_structure": "a calculated one from the Alexandria database"}, "values": {"sites": {"Ag": {"Vzz_1e21_V_per_m2": -6.16, "asymmetry": 0.8}, "Co": {"Vzz_1e21_V_per_m2": 9.66, "asymmetry": 0.02, "Vzz_axis": "at 55° to its shortest bond (to F)", "isotope": "59Co", "quadrupole_coupling_size_MHz": 98.1, "highest_NQR_line_MHz": 21.0}, "F1": {"Vzz_1e21_V_per_m2": 5.93, "asymmetry": 0.18}, "F2": {"Vzz_1e21_V_per_m2": 5.87, "asymmetry": 0.59}}}, "ground_state": {"method": "r²SCAN+U", "program": "dft", "energy_above_hull_meV_per_atom": 25, "magnetic_order": "antiferromagnetic"}, "notes_on_the_results": {"notes": ["Among the atoms of Co, Vzz lies along 4 different directions.", "By Löwdin's projections, Co's d orbitals hold 7.19 electrons, and dxy + dx²−y² − (dxz + dyz)/2 − dz² is +0.35, with z along the axis of Vzz. These counts move charge from anions to cations, so they compare only between sites with like neighbours, and to about 0.03 electron. A positive imbalance makes Vzz more positive, but uneven p orbitals, which aren't counted, often outweigh it.", "The remaining notes are on the crystal's structure and ground state.", "The electrons with a U may settle in several states, and this is the lowest that a search found in this cell."]}, "run_times": {"this_property": ["r²SCAN+U single point with electric field gradients (28 atoms, 100 k-points, spin-polarised): 2.5 min on 16 vCPUs (Intel Xeon).", "r²SCAN+U single point (28 atoms, 100 k-points, spin-polarised): 1.9 min on 16 vCPUs (Intel Xeon).", "Together these used 69 vCPU-minutes."]}}